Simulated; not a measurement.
{"formula": "Sr2BiNiO6", "space_group": "I4/m", "property": "a calculation that gave no result", "of": {"calculation": "magnetocrystalline anisotropy", "settings": {"functional": "r2SCAN", "self-consistent": true}}, "method": {"name": "magnetocrystalline anisotropy, for the crystal as relaxed in r²SCAN+U (U = 2.4 eV on Ni)", "program": "dft"}, "notes": ["The remaining notes are on the crystal's structure and ground state.", "In our tests on oxides, the gap in r²SCAN with a U missed measured ones by 0.5 eV on average, and was about as often too wide as too narrow.", "r²SCAN+U can choose the wrong magnetic order, or give one to a crystal that really has none."], "structure": {"cell": {"a": 5.524, "c": 8.447}, "sites": [["Sr", "4d", 0, 0.5, 0.25], ["Bi", "2a", 0, 0, 0], ["Ni", "2b", 0, 0, 0.5], ["O", "4e", 0, 0, 0.2448], ["O", "8h", 0.2052, 0.322, 0]], "relaxed_in": "r²SCAN+U (U = 2.4 eV on Ni)", "starting_structure": "a calculated one from the Alexandria database"}, "ground_state": {"method": "r²SCAN+U", "program": "dft", "energy_above_hull_meV_per_atom": 57, "magnetic_order": "ferromagnetic"}, "notes_on_the_results": {"notes": ["The anisotropy is not settled, since with spin–orbit coupling it is left with under 0.1 eV of gap. The finest k-mesh has 125 points, with a smearing of 0.05 eV.", "The remaining notes are on the crystal's structure and ground state.", "The gap depends on the magnetic order: on the k-points of the final runs in r²SCAN+U, an order with opposed spins at +1.9 meV per Ni has a gap about 0.5 eV wider than the given order's."]}, "run_times": {"this_calculation": ["r²SCAN single point with force-theorem magnetic anisotropy, stopped by an error (10 atoms, 5×5×5 k-mesh, spin-polarised): 15 s on 16 vCPUs (AMD EPYC).", "r²SCAN single point (10 atoms, 5×5×5 k-mesh, spin-polarised): 22 s on 4 vCPUs (AMD EPYC).", "pymatgen, Ewald sums of magnetic dipoles: 1 s on 4 vCPUs (Intel Xeon).", "r²SCAN+SOC single point, 4 runs (10 atoms): from 27 s (5×5×5 k-mesh) to 59 s (432 k-points) on 16 vCPUs (AMD EPYC), summing to 2.8 min.", "Together these used 51 vCPU-minutes."]}}